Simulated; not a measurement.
{"formula": "C22H18Cu4I4N4S2", "space_group": "P-1", "property": "spin–orbit splittings at the band edges", "method": {"name": "r²SCAN with spin–orbit coupling", "program": "dft", "known_error": "In our tests on 11 semiconductors with no atom heavier than tellurium, r²SCAN's split-off energies were typically 5% under the measured ones (in Carrier and Wei, arXiv:cond-mat/0403409), while its gaps are usually too narrow, and its spin splittings have had only one test against measurement (Sakano et al., arXiv:1205.3005)."}, "notes": ["The bands, and so the gap, were made self-consistent with spin–orbit coupling, with no atom moved.", "The crystal has an inversion, which with time reversal keeps every level twofold, so no band's spins are split.", "Coordinates of k are in the reciprocal axes of the conventional cell.", "The remaining notes are on the crystal's structure and ground state.", "r²SCAN binds monovalent Cu in halides too weakly against divalent Cu and the metal, by 0.3 to 0.5 eV for each Cu atom in our tests against measurement. So it makes the real CuCl, CuBr and CuI unstable, and halides with less Cu too stable.", "r²SCAN+rVV10 puts Cu's and Ag's filled d levels too high, so such a compound's gap is typically 0.6 to 1.1 eV too narrow, and can close."], "structure": {"cell": {"a": 7.487, "b": 8.33, "c": 11.498, "alpha": 94.72, "beta": 103.22, "gamma": 92.93}, "sites": [["N", "2i", 0.1047, 0.3233, 0.1758], ["N", "2i", 0.3898, 0.482, 0.2207], ["H", "2i", 0.0572, 0.6482, 0.7023], ["H", "2i", 0.0519, 0.2078, 0.5886], ["H", "2i", 0.0973, 0.0484, 0.4056], ["H", "2i", 0.1577, 0.559, 0.4343], ["H", "2i", 0.3046, 0.394, 0.7114], ["H", "2i", 0.3523, 0.7418, 0.5279], ["H", "2i", 0.398, 0.0734, 0.3516], ["H", "2i", 0.3906, 0.601, 0.9045], ["H", "2i", 0.4411, 0.6525, 0.0623], ["Cu", "2i", 0.0345, 0.8806, 0.9146], ["Cu", "2i", 0.3546, 0.0414, 0.0329], ["C", "2i", 0.071, 0.3935, 0.2773], ["C", "2i", 0.1818, 0.2201, 0.5622], ["C", "2i", 0.1914, 0.5085, 0.3531], ["C", "2i", 0.2079, 0.1294, 0.461], ["C", "2i", 0.2631, 0.3797, 0.1513], ["C", "2i", 0.323, 0.325, 0.6315], ["C", "2i", 0.3589, 0.5476, 0.3243], ["C", "2i", 0.3764, 0.1444, 0.4297], ["C", "2i", 0.4824, 0.7502, 0.5017], ["C", "2i", 0.4869, 0.5875, 0.9892], ["C", "2i", 0.493, 0.3415, 0.6003], ["S", "2i", 0.2962, 0.3049, 0.0103], ["I", "2i", 0.1623, 0.8682, 0.1458], ["I", "2i", 0.3167, 0.9276, 0.8078]], "relaxed_in": "r²SCAN+rVV10", "starting_structure": "a measured one from the Crystallography Open Database"}, "values": {"r²SCAN_gap_without_the_coupling_eV": 1.22, "r²SCAN_gap_with_the_coupling_eV": 1.17, "valence_top_at": "zone-boundary point k = (0, 0.5, −0.5)", "conduction_bottom_at": "zone-boundary point k = (0.5, 0, 0)", "valence_spin_splitting_meV": 0, "valence_spin_splitting_coefficient_α_eV_Å": 0, "conduction_spin_splitting_meV": 0, "conduction_spin_splitting_coefficient_α_eV_Å": 0}, "ground_state": {"method": "r²SCAN+rVV10", "program": "dft", "energy_above_hull_meV_per_atom": 238, "magnetic_order": "none"}, "notes_on_the_results": {"notes": ["Without the coupling, neither edge is a threefold level that lies clear of the other bands, so no split-off energy is given."]}, "run_times": {"this_property": ["r²SCAN single point, 2 runs (54 atoms): 10 s (12 k-points) and 31 s (72 k-points) on 16 vCPUs (AMD EPYC).", "r²SCAN single point with band energies, 2 runs (54 atoms, 12 k-points): 29 s (bands at 67 k-points) and 49 s (bands at 96 k-points) on 16 vCPUs (AMD EPYC).", "r²SCAN+SOC single point with band energies (54 atoms, 12 k-points, with a search for the band edges over many further k-points): 45 s on 16 vCPUs (AMD EPYC).", "Together these used 44 vCPU-minutes."]}}